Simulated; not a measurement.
{"formula": "C36H34N2NiO6", "space_group": "P-1", "property": "relaxed structure and formation energy", "method": {"name": "r²SCAN+rVV10", "program": "dft", "known_error": "On molecular and organic crystals with hydrogen in our tests, none with a Hubbard U, it put 14 formation energies 0.1 eV per atom below their measured enthalpies, and made volumes 5% too small, on average. Its competing phases and elements may have used one too. Put on one zero, their energies agreed within 0.13 meV per atom in nine of ten, but about one magnetic run in fifty ended in another state."}, "notes": ["The hull is built from a list of measured and predicted phases of these elements, in the same method. Most of those were relaxed by a learned potential and then loosely by DFT, which in a few left the potential's cell as it was.", "In our tests the cohesive energies of 22 transition metals missed by 0.4 eV per atom on average, and a compound carries its elements' errors in proportion.", "The formation energy leaves out zero-point energy, which matters with so much hydrogen.", "An organic compound can lie far above the hull and still keep, since its bonds change only over high barriers.", "The groups are judged by their atoms' distances, and leave out bonds to metals.", "A label such as H1 counts that element's sites, in the structure's order.", "The formation energy is relative to N₂ molecules, H₂ molecules, ferromagnetic fcc Ni, graphite and O₂ molecules.", "Our list of phases has no other structure of this formula, so none was compared.", "Without a U, the gap in r²SCAN+rVV10 of a compound with moments on an open d shell can be several times too narrow.", "r²SCAN+rVV10 can choose the wrong magnetic order, or give one to a crystal that really has none."], "caution": "Some of these results are doubtful; see the notes after them.", "values": {"formation_energy_eV_per_atom": -0.182, "energy_above_hull_meV_per_atom": 165, "cohesive_energy_eV_per_atom": 5.1, "band_gap_eV": 2.07, "gap_is_direct": false, "least_direct_gap_eV": 2.1, "density_g_per_cm3": 1.45, "volume_Å3_per_atom": 9.39, "magnetic_order": "ferromagnetic", "kind_of_order_is_decided_in_this_method": false, "net_moment_μB_per_formula_unit": 2.0, "covalent_groups_of_non_metals_per_formula_unit": {"C3H7NO": 2, "C30H20O4": 1}, "dimensions_of_bonding": 1, "is_polar": false, "nearest_neighbours_Å": {"H–C": 1.08, "C–O": 1.25, "N–C": 1.33, "C–C": 1.36, "Ni–O": 2.03}, "neighbours": {"N": "3 C (1 at 1.33 and 2 at 1.45 Å)", "H1, H2, H3, H4, H5, H6, H7, H8, H9, H10, H11, H12, H13, H14, H15, H16 and H17": "1 C at 1.08 to 1.10 Å", "Ni": "6 O (2 at 2.03, 2 at 2.06 and 2 at 2.11 Å)", "C1, C2, C3, C6, C7, C8, C12, C14, C16 and C18": "1 H at 1.08 to 1.09 Å and 2 C at 1.36 to 1.43 Å (C–C–C 119 to 125°)", "C4, C11, C13 and C17": "3 C at 1.36 to 1.48 Å", "C5": "2 O at 1.27 Å (120° apart) and 1 C at 1.48 Å", "C9 and C15": "3 H at 1.09 Å and 1 N at 1.45 Å", "C10": "1 H at 1.10 Å, 1 O at 1.25 Å and 1 N at 1.33 Å (O–C–N 123°)", "O1, O2 and O3": "1 C at 1.25 to 1.27 Å and 1 Ni at 2.03 to 2.11 Å (C–O–Ni 87 to 115°)"}, "lowest_mixture_of_other_formulas": [{"formula": "C", "share_of_atoms": 0.405}, {"formula": "CH4", "space_group": "I-43m", "share_of_atoms": 0.253, "formation_energy_eV_per_atom": -0.258, "structure_is_from": "the Materials Project"}, {"formula": "NH3·H2O", "space_group": "Pbca", "share_of_atoms": 0.177, "formation_energy_eV_per_atom": -0.675}, {"formula": "H2O", "space_group": "R-3", "share_of_atoms": 0.152, "formation_energy_eV_per_atom": -1.067, "structure_is_from": "the Materials Project"}, {"formula": "Ni", "share_of_atoms": 0.013}], "energy_above_that_mixture_meV_per_atom": 165}, "structure": {"cell": {"a": 6.087, "b": 7.267, "c": 17.142, "alpha": 98.08, "beta": 96.13, "gamma": 95.54}, "sites": [["N", "2i", 0.3899, 0.3959, 0.9136], ["H", "2i", 0.0294, 0.9046, 0.2555], ["H", "2i", 0.023, 0.7043, 0.5196], ["H", "2i", 0.0323, 0.3516, 0.2348], ["H", "2i", 0.1448, 0.5638, 0.9467], ["H", "2i", 0.2006, 0.5584, 0.8469], ["H", "2i", 0.1867, 0.7262, 0.679], ["H", "2i", 0.2293, 0.5428, 0.3583], ["H", "2i", 0.2788, 0.317, 0.7201], ["H", "2i", 0.2819, 0.4866, 0.0854], ["H", "2i", 0.3359, 0.0281, 0.3629], ["H", "2i", 0.3269, 0.9274, 0.4959], ["H", "2i", 0.3253, 0.7349, 0.1047], ["H", "2i", 0.3245, 0.3332, 0.4634], ["H", "2i", 0.393, 0.6863, 0.9244], ["H", "2i", 0.395, 0.1307, 0.9402], ["H", "2i", 0.3819, 0.9116, 0.8037], ["H", "2i", 0.4124, 0.6003, 0.1794], ["Ni", "1a", 0, 0, 0], ["C", "2i", 0.028, 0.8612, 0.3136], ["C", "2i", 0.0213, 0.7497, 0.462], ["C", "2i", 0.1453, 0.2644, 0.6728], ["C", "2i", 0.1532, 0.3219, 0.5981], ["C", "2i", 0.1931, 0.1159, 0.1302], ["C", "2i", 0.1995, 0.9316, 0.374], ["C", "2i", 0.1946, 0.8748, 0.4482], ["C", "2i", 0.2022, 0.3338, 0.2551], ["C", "2i", 0.2749, 0.5604, 0.9079], ["C", "2i", 0.2955, 0.2487, 0.9402], ["C", "2i", 0.3112, 0.2083, 0.2081], ["C", "2i", 0.3124, 0.4405, 0.3238], ["C", "2i", 0.3425, 0.4487, 0.5835], ["C", "2i", 0.3581, 0.7087, 0.698], ["C", "2i", 0.395, 0.6073, 0.1158], ["C", "2i", 0.4111, 0.44, 0.5102], ["C", "2i", 0.4644, 0.5767, 0.6526], ["C", "2i", 0.4685, 0.8151, 0.7673], ["O", "2i", 0.0117, 0.8683, 0.8861], ["O", "2i", 0.1082, 0.2434, 0.9643], ["O", "2i", 0.2968, 0.0293, 0.0788]], "relaxed_in": "r²SCAN+rVV10", "before_relaxation": {"source": "a measured one from the Crystallography Open Database", "space_group": "P-1", "cell": {"a": 6, "b": 7, "c": 17.544, "alpha": 97.67, "beta": 96.82, "gamma": 96}, "sites": [["N", "2i", 0.3925, 0.3812, 0.9106], ["H", "2i", 0.0146, 0.9162, 0.2708], ["H", "2i", 0.0237, 0.7069, 0.5113], ["H", "2i", 0.0434, 0.3566, 0.2379], ["H", "2i", 0.1512, 0.5346, 0.9356], ["H", "2i", 0.2053, 0.5294, 0.8482], ["H", "2i", 0.218, 0.7196, 0.6786], ["H", "2i", 0.2289, 0.5348, 0.3528], ["H", "2i", 0.2803, 0.2979, 0.7078], ["H", "2i", 0.29, 0.5016, 0.0898], ["H", "2i", 0.3127, 0.0237, 0.3686], ["H", "2i", 0.3177, 0.9198, 0.4884], ["H", "2i", 0.3235, 0.7339, 0.1059], ["H", "2i", 0.3266, 0.3475, 0.4694], ["H", "2i", 0.3737, 0.659, 0.918], ["H", "2i", 0.384, 0.1329, 0.9428], ["H", "2i", 0.4018, 0.8944, 0.795], ["H", "2i", 0.4085, 0.6128, 0.1726], ["Ni", "1a", 0, 0, 0], ["C", "2i", 0.0144, 0.8722, 0.3198], ["C", "2i", 0.022, 0.7503, 0.4622], ["C", "2i", 0.1584, 0.2525, 0.6676], ["C", "2i", 0.1589, 0.3148, 0.596], ["C", "2i", 0.1871, 0.1246, 0.1301], ["C", "2i", 0.1906, 0.9356, 0.3778], ["C", "2i", 0.1941, 0.8745, 0.4488], ["C", "2i", 0.197, 0.3424, 0.2538], ["C", "2i", 0.2718, 0.5375, 0.9025], ["C", "2i", 0.3022, 0.2411, 0.9392], ["C", "2i", 0.3037, 0.2181, 0.2084], ["C", "2i", 0.3074, 0.4483, 0.3226], ["C", "2i", 0.3482, 0.4432, 0.5819], ["C", "2i", 0.3689, 0.7001, 0.696], ["C", "2i", 0.3899, 0.6166, 0.1166], ["C", "2i", 0.4111, 0.4398, 0.5098], ["C", "2i", 0.4725, 0.5696, 0.6522], ["C", "2i", 0.4788, 0.8053, 0.7655], ["O", "2i", 0.0143, 0.8567, 0.8889], ["O", "2i", 0.1168, 0.2334, 0.9626], ["O", "2i", 0.2914, 0.0334, 0.0819]]}}, "measured": ["Measured at 153 K: a = 6.000 Å, b = 7.000 Å, c = 17.544 Å, α = 97.67°, β = 96.82° and γ = 96.00° (Guo et al., Journal of the American Chemical Society, 2014; COD 4122827). The relaxed volume is 3.1% larger. In the measured cell, the relaxed fractional coordinates put every atom but H within 0.18 Å of its measured place, and every H within 0.30 Å. A measured place of H is often rough, above all where it was found with X-rays, which hardly see H and put it too near the atom that it is bonded to."], "notes_on_the_results": {"notes": ["DFT reaches this structure both by itself and after a learned potential has taken the relaxation's first steps. No distortion of lower symmetry was looked for, except any that an order of spins or orbitals brings, so the crystal may be unstable against one.", "Another state ties with parallel spins, which are shown by convention.", "The lowest orders that were compared lie within 1 meV per magnetic atom of each other, so in this method the crystal would order only below about 10 K, if at all, unless other pairs of spins couple more strongly.", "The strongest bonds, judged by their lengths, form chains, and the shortest contact between those is H–H at 2.10 Å. Between atoms other than H it is C–O at 2.92 Å.", "The magnetic order is undecided, since the lowest states are too close to rank with confidence.", "The band gap runs from the top of the valence bands at Γ in the minority spin to the bottom of the conduction bands at the zone-boundary point k = (0.5, −0.5, 0) in the other. The least direct gap within one spin lies at the zone-boundary point k = (0.5, −0.5, 0). Here k is in the reciprocal axes of the conventional cell."]}, "run_times": {"relaxation_and_ground_state": ["The learned potential PET-OMat, first guess at the structure, which DFT may not use (79 atoms): 25 s on 4 vCPUs (Intel Xeon).", "r²SCAN+rVV10 single point, 19 runs: from 11 s (79 atoms, 12 k-points, light settings) to 65 s (79 atoms, 60 k-points, spin-polarised) on 16 vCPUs (AMD EPYC), summing to 7.2 min.", "r²SCAN+rVV10 relaxation, 6 runs (spin-polarised): from 24 s (79 atoms, 16 k-points, 2 steps) to 2.3 min (158 atoms, 30 k-points, 2 steps) on 16 vCPUs (AMD EPYC), summing to 7.2 min.", "r²SCAN+rVV10 single point with band energies, 3 runs (79 atoms, 60 k-points, spin-polarised): from 68 s (bands at 30 k-points) to 86 s (bands at 56 k-points) on 16 vCPUs (AMD EPYC), summing to 4.0 min.", "Together these used 4.9 vCPU-hours."]}}